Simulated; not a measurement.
{"formula": "FePdTeO6", "space_group": "C2", "property": "altermagnetism and spin splitting", "method": {"name": "r²SCAN+U (U = 2.5 eV on Fe)", "program": "dft", "known_error": "Its classing of a given order agreed with a second analysis for all 137 antiferromagnets in our tests, so it is as sure as the calculated order and structure."}, "notes": ["These values belong to the calculated collinear order, which may well not be the real one, and another order would have others.", "In the calculated order, spins are opposed in half of the Fe–Fe pairs at 4.54 Å and in 2/3 at 5.10 Å. The real crystal's pattern can be another.", "The values leave out spin–orbit coupling.", "The remaining notes are on the crystal's structure and ground state.", "The crystal's structure is within 0.1 Å of space group P312.", "In our tests on oxides, the gap in r²SCAN with a U missed measured ones by 0.5 eV on average, and was about as often too wide as too narrow.", "r²SCAN+U can choose the wrong magnetic order, or give one to a crystal that really has none.", "With a U, an order of the d orbitals can distort a crystal far more than it really does."], "caution": "The crystal's structure or ground state is in some doubt; see the notes after the results.", "structure": {"cell": {"a": 5.106, "b": 8.809, "c": 4.541, "beta": 90.26}, "sites": [["Fe", "2a", 0, 0, 0], ["Pd", "2b", 0, 0.6677, 0.5], ["Te", "2b", 0, 0.3338, 0.5], ["O", "4c", 0.1503, 0.4964, 0.734], ["O", "4c", 0.1703, 0.1779, 0.7333], ["O", "4c", 0.1839, 0.828, 0.7347]], "relaxed_in": "r²SCAN+U (U = 2.5 eV on Fe)", "starting_structure": "a calculated one, made by putting other elements into a structure from the Materials Project or the Crystallography Open Database and relaxing it with the learned potential PET-OMat"}, "values": {"is_altermagnet": false, "largest_spin_moment_within_a_sphere_μB": 3.55}, "ground_state": {"method": "r²SCAN+U", "program": "dft", "energy_above_hull_meV_per_atom": 66, "magnetic_order": "antiferromagnetic"}, "notes_on_the_results": {"notes": ["It isn't an altermagnet, since a translation takes one spin's atoms to the other's, which makes the two spins' bands the same at every k-point. None of the orders that were searched is one.", "The remaining notes are on the crystal's structure and ground state.", "The crystal's relaxation began in space group P312 with 9 atoms in the primitive cell, and didn't keep that symmetry."]}}